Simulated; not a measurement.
{"formula": "Yb5Fe4Al17Si6", "space_group": "P4/mmm", "property": "electric field gradients and quadrupole couplings", "method": {"name": "r²SCAN", "program": "dft", "known_error": "In our tests on 74 crystals, none a known magnet or with a U, 83 quadrupole couplings lay typically 10% from the measured ones, but small ones can be far off, and in four salts with nearly degenerate d orbitals Fe's Mössbauer splittings were mostly 1.6 to 3 times too large."}, "notes": ["The gradients are for atoms at rest. Vzz is the tensor's principal value of largest size. A coupling is the size of eQVzz/h, for the isotope's tabulated quadrupole moment Q (Stone, IAEA, INDC(NDS)-0833, 2021). A site's number counts its element's sites in the structure's order.", "Spin–orbit coupling is left out, which can move the gradients at and beside Yb. In our tests it moved some heavy elements' by next to nothing, and Bi's in Bi₂Se₃ by over half.", "The gradients are those of the magnetic state, whose order, uneven filling of the orbitals or slight distortion can give a site a gradient or an asymmetry that the structure's symmetry forbids. Where it makes a site's atoms differ, the largest is given. An NQR line leaves out the hyperfine field of that order, which would split it.", "The remaining notes are on the crystal's structure and ground state.", "r²SCAN binds trivalent Yb too weakly, by about 0.6 eV for each Yb atom beyond its usual error, and divalent YbCl₂ by 0.4, in our tests against measurement. It also puts Yb's filled 4f levels too high, which narrows the gap of a compound of divalent Yb or closes it. r²SCAN puts the magnetic metals Cr, Fe and Co too low in energy beside many of their compounds, so one that has been made can seem unstable, most of all where that element is among its competing phases.", "r²SCAN can give a metal moments that are too large, or that the real one lacks, and can choose the wrong order."], "caution": "Some of these results are doubtful; see the notes after them.", "values": {"sites": {"Yb1": {"Vzz_1e21_V_per_m2": null}, "Yb2": {"Vzz_1e21_V_per_m2": null}, "Fe": {"Vzz_1e21_V_per_m2": -3.31, "asymmetry": 0.17}, "Al1": {"Vzz_1e21_V_per_m2": 1.52, "asymmetry": 0.0, "Vzz_axis": "along c", "isotope": "27Al", "quadrupole_coupling_size_MHz": 5.39, "highest_NQR_line_MHz": 1.62}, "Al2": {"Vzz_1e21_V_per_m2": -2.44, "asymmetry": 0.69, "Vzz_axis": "at right angles to c", "isotope": "27Al", "quadrupole_coupling_size_MHz": 8.66, "highest_NQR_line_MHz": 2.41}, "Al3": {"Vzz_1e21_V_per_m2": -1.71, "asymmetry": 0.42, "Vzz_axis": "at right angles to c", "isotope": "27Al", "quadrupole_coupling_size_MHz": 6.06, "highest_NQR_line_MHz": 1.76}, "Al4": {"Vzz_1e21_V_per_m2": 2.14, "asymmetry": 0.64, "Vzz_axis": "at right angles to c", "isotope": "27Al", "quadrupole_coupling_size_MHz": 7.6, "highest_NQR_line_MHz": 2.13}, "Si1": {"Vzz_1e21_V_per_m2": 4.43, "asymmetry": 0.83}, "Si2": {"Vzz_1e21_V_per_m2": 5.69, "asymmetry": 0.62}}}, "structure": {"cell": {"a": 11.427, "c": 3.975}, "sites": [["Yb", "1a", 0, 0, 0], ["Yb", "4n", 0.2564, 0.5, 0], ["Fe", "4l", 0.2953, 0, 0], ["Al", "1d", 0.5, 0.5, 0.5], ["Al", "4j", 0.207, 0.207, 0], ["Al", "4k", 0.3326, 0.3326, 0.5], ["Al", "8q", 0.1138, 0.3713, 0.5], ["Si", "2f", 0, 0.5, 0], ["Si", "4m", 0.1796, 0, 0.5]], "relaxed_in": "r²SCAN", "starting_structure": "a calculated one from the Materials Project"}, "ground_state": {"method": "r²SCAN", "program": "dft", "energy_above_hull_meV_per_atom": 90, "magnetic_order": "antiferromagnetic", "kind_of_order_is_decided_in_this_method": false}, "notes_on_the_results": {"notes": ["In 10²¹ V/m², Vzz comes out as +1.79 (asymmetry 0.00) at Yb1 and +5.7 (asymmetry 0.62) at Yb2. That isn't given as a value, since the f shell may be partly filled, and this calculation can't be relied on for which of its orbitals are filled.", "By Löwdin's projections, Al2's p orbital along the axis of Vzz holds 0.75 electrons, and the two across it 0.62 each on average; Al3's p orbital along the axis of Vzz holds 0.77 electrons, and the two across it 0.73 each on average; Al4's p orbital along the axis of Vzz holds 0.65 electrons, and the two across it 0.75 each on average. These counts move charge from anions to cations, so they compare only between sites with like neighbours, and to about 0.03 electron. In our tests an imbalance of under 0.2 electron followed the gradient poorly.", "At Fe, Si1 and Si2, a coarser mesh of k-points may change the gradient by up to a quarter, or by 0.04 × 10²¹ V/m² where it is small.", "Where the asymmetry is near 1, Vzz's sign and axis say little.", "The remaining notes are on the crystal's structure and ground state.", "The magnetic order is undecided, since the lowest states are too close to rank with confidence.", "Spin–orbit coupling takes the ground state's density of states at the Fermi level from 0.39 to 0.53 per eV per atom."]}, "run_times": {"this_property": ["r²SCAN single point with electric field gradients, 2 runs (64 atoms, spin-polarised): 2.8 min (54 k-points) and 8.3 min (175 k-points) on 16 vCPUs (AMD EPYC).", "r²SCAN single point (64 atoms, 90 k-points, spin-polarised): 5.5 min on 16 vCPUs (AMD EPYC).", "Together these used 4.4 vCPU-hours."]}}